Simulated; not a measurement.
{"formula": "BaCoP", "space_group": "P4/nmm", "property": "electric field gradients and quadrupole couplings", "method": {"name": "r²SCAN+rVV10", "program": "dft", "known_error": "In our tests on 74 crystals, none a known magnet or with a U, 83 quadrupole couplings lay typically 10% from the measured ones, but small ones can be far off, and in four salts with nearly degenerate d orbitals Fe's Mössbauer splittings were mostly 1.6 to 3 times too large."}, "notes": ["The gradients are for atoms at rest. Vzz is the tensor's principal value of largest size. A coupling is the size of eQVzz/h, for the isotope's tabulated quadrupole moment Q (Stone, IAEA, INDC(NDS)-0833, 2021).", "The gradients are those of the magnetic state, whose order, uneven filling of the orbitals or slight distortion can give a site a gradient or an asymmetry that the structure's symmetry forbids. Where it makes a site's atoms differ, the largest is given. An NQR line leaves out the hyperfine field of that order, which would split it.", "The remaining notes are on the crystal's structure and ground state.", "r²SCAN puts the magnetic metals Cr, Fe and Co too low in energy beside many of their compounds, so one that has been made can seem unstable, most of all where that element is among its competing phases.", "r²SCAN+rVV10 can give a metal moments that are too large, or that the real one lacks, and can choose the wrong order."], "caution": "Some of these results are doubtful; see the notes after them.", "values": {"sites": {"Ba": {"Vzz_1e21_V_per_m2": -12.0, "asymmetry": 0.0, "isotope": "137Ba", "quadrupole_coupling_size_MHz": 68.4, "highest_NQR_line_MHz": 34.2}, "Co": {"Vzz_1e21_V_per_m2": -2.79, "asymmetry": 0.0, "Vzz_axis": "along c", "isotope": "59Co", "quadrupole_coupling_size_MHz": 28.4, "highest_NQR_line_MHz": 6.08}, "P": {"Vzz_1e21_V_per_m2": 0.39, "asymmetry": 0.0}}}, "structure": {"origin_choice": 2, "cell": {"a": 3.862, "c": 9.831}, "sites": [["Ba", "2c", 0.25, 0.25, 0.2836], ["Co", "2a", 0.75, 0.25, 0], ["P", "2c", 0.25, 0.25, 0.8891]], "relaxed_in": "r²SCAN+rVV10", "starting_structure": "a calculated one from the Alexandria database"}, "ground_state": {"method": "r²SCAN+rVV10", "program": "dft", "energy_above_hull_meV_per_atom": 74, "magnetic_order": "antiferromagnetic", "kind_of_order_is_decided_in_this_method": false}, "notes_on_the_results": {"notes": ["By Löwdin's projections, Co's d orbitals hold 7.97 electrons, and dxy + dx²−y² − (dxz + dyz)/2 − dz² is −0.22, with z along the axis of Vzz. These counts move charge from anions to cations, so they compare only between sites with like neighbours, and to about 0.03 electron. A positive imbalance makes Vzz more positive, but uneven p orbitals, which aren't counted, often outweigh it.", "At Ba and P, a coarser mesh of k-points may change the gradient by up to a quarter, or by 0.04 × 10²¹ V/m² where it is small.", "The remaining notes are on the crystal's structure and ground state.", "Another structure of this formula, one from OQMD in space group Cmce, lies 32 meV per atom below the crystal.", "The magnetic order is undecided, since the lowest states are too close to rank with confidence."]}, "run_times": {"this_property": ["r²SCAN+rVV10 single point with electric field gradients, 2 runs (12 atoms, spin-polarised): 24 s (324 k-points) and 73 s (676 k-points) on 16 vCPUs (Intel Xeon).", "r²SCAN+rVV10 single point (12 atoms, 392 k-points, spin-polarised): 23 s on 16 vCPUs (Intel Xeon).", "Together these used 32 vCPU-minutes."]}}